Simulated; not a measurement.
{"formula": "Co10Ge3O16", "space_group": "R-3m", "property": "a calculation that gave no result", "of": {"calculation": "a slab", "settings": {"faces": 3, "most_electrons": 3000, "hybrid_electrons": 1650, "states": true, "thickness": 12, "hybrid": true}, "face": "(1 0 -1 7)", "cut": "1 of 2"}, "method": {"name": "a slab, for the crystal as relaxed in r²SCAN+U (U = 2.3 eV on Co)", "program": "dft"}, "notes": ["The remaining notes are on the crystal's structure and ground state.", "In our tests on oxides, the gap in r²SCAN with a U missed measured ones by 0.5 eV on average, and was about as often too wide as too narrow.", "r²SCAN+U can choose the wrong magnetic order, or give one to a crystal that really has none."], "structure": {"cell": {"a": 5.961, "c": 28.994}, "sites": [["Co", "3a", 0, 0, 0], ["Co", "9d", 0.5, 0, 0.5], ["Co", "18h", 0.1633, 0.8367, 0.5853], ["Ge", "3b", 0, 0, 0.5], ["Ge", "6c", 0, 0, 0.311], ["O", "6c", 0, 0, 0.1236], ["O", "6c", 0, 0, 0.3727], ["O", "18h", 0.1496, 0.8504, 0.4622], ["O", "18h", 0.1639, 0.8361, 0.7079]], "relaxed_in": "r²SCAN+U (U = 2.3 eV on Co)", "starting_structure": "a measured one from the Crystallography Open Database"}, "ground_state": {"method": "r²SCAN+U", "program": "dft", "energy_above_hull_meV_per_atom": 0, "magnetic_order": "ferrimagnetic"}, "notes_on_the_results": {"notes": ["The slab of (1 0 -1 7) gave no values. A run needed more time or memory than it was given."]}, "run_times": {"this_calculation": ["The learned potential PET-OMat, first guess at the structure, which DFT may not use (29 atoms): 16 s on 4 vCPUs (AMD EPYC).", "The learned potential PET-OMat, screening and relaxations of candidate slabs, 6 runs: from 9 s (at most 96 atoms) to 5.8 min (at most 188 atoms, 7 faces) on 16 vCPUs (AMD EPYC), summing to 13 min.", "r²SCAN+U single point, 16 runs (spin-polarised): from 13 s (29 atoms, 48 k-points) to 17 min (116 atoms, 8 k-points, cell with vacuum) on 16 vCPUs, summing to 1.9 h.", "r²SCAN+U single point, 4 runs (spin-polarised, cell with vacuum): from 37 min (87 atoms, 100 k-points) to 82 min (116 atoms, 60 k-points) on 32 vCPUs, summing to 3.6 h.", "r²SCAN+U relaxation in a fixed cell, 5 runs (spin-polarised): from 3.4 min (29 atoms, 48 k-points, 5 steps) to 21 min (87 atoms, 6 k-points, cell with vacuum, 16 steps) on 16 vCPUs, summing to 49 min.", "r²SCAN+U single point, with its SCF unconverged, 4 runs (174 atoms, 8 k-points, spin-polarised, cell with vacuum): 2.2 to 4.3 h each on 32 vCPUs (Intel Xeon), summing to 13 h.", "r²SCAN+U single point, out of memory, 2 runs (174 atoms, 8 k-points, spin-polarised, cell with vacuum): 16 to 38 s each on 32 vCPUs.", "r²SCAN+U single point with band energies (29 atoms, 24 k-points, bands at 1 k-point, spin-polarised): 19 s on 4 vCPUs (AMD EPYC).", "HSE06 single point with band energies (29 atoms, 24 k-points, bands at 1 k-point, spin-polarised): 4.2 min on 16 vCPUs (Intel Xeon).", "Together these used 571 vCPU-hours."]}}